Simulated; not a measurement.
{"formula": "SiC", "space_group": "F-43m", "property": "point defect", "of": {"defect": "Nb on Si's site"}, "method": {"name": "HSE06 supercell at one k-point, with the atoms relaxed from where r²SCAN left them after a search in PBEsol, and corrected for its size, with r²SCAN's changes of energy in a larger supercell of 144 atoms", "program": "VASP 6.6.1, with our DFT code for the band gap and the permittivities, and pydefect 0.10.1 for the correction", "known_error": "Twenty donors' levels were 0.13 eV from measured ones on average, but the eight deeper than 0.1 eV were 0.3 off and the worst 1.2; those tests had no larger supercell and no relaxation in the hybrid. This method failed a later check on impurities of many sorts, though it would have passed without the cases in Ge. It missed 11 of 52 measured levels, and we allowed at most a fifth. With each missed one put at a band edge, it was off by 17% of the gap on average, and a guess of mid-gap by 24%. That leaves out 54 more, which it hadn't settled or hadn't been run for. Of the 33 in hosts other than Ge it missed 2, and was off by 9%, against that guess's 24%."}, "notes": ["Where Nb has a partly filled d or f shell, its levels are less sure, since its starting structures and spins come from semilocal functionals, and a hybrid too can misplace such a shell.", "Only the nearest neighbours are listed, so longer bonds may be left out.", "A shallow level's depth isn't the hybrid's own, since the model takes its mass and permittivity from the study in r²SCAN.", "The remaining notes are on the crystal's structure and ground state.", "The gap in r²SCAN is typically 20 to 30% too narrow, by our tests."], "values": {"host_band_gap_eV": 2.23, "stable_charges": [1, 0], "further_charges_may_be_stable": true, "transition_levels": [{"charges": "+1/0", "above_valence_band_eV": 2.19, "below_conduction_band_eV": 0.04, "kind": "shallow donor"}]}, "structure": {"cell": {"a": 4.356}, "sites": [["Si", "4a", 0, 0, 0], ["C", "4c", 0.25, 0.25, 0.25]], "relaxed_in": "r²SCAN", "starting_structure": "a measured one from the Crystallography Open Database"}, "ground_state": {"method": "r²SCAN", "program": "our DFT code", "energy_above_hull_meV_per_atom": 0, "magnetic_order": "none"}, "notes_on_the_results": {"notes": ["Charges from +1 to −3 were calculated, in a supercell of 72 atoms whose images lie 9.7 Å apart. There, at one mean-value k-point, away from Γ, VASP relaxed 18 defect structures with PBEsol, and then, with r²SCAN, the best at each charge that the defect held. A relaxation stops, often at its first step in the second functional, once it is predicted to gain under 4 meV more in the first or 8 meV in the second, and that gain is counted. One that runs out of steps may have up to 50 meV left. The size correction (after Kumagai and Oba) uses a static permittivity of 9.8.", "VASP then relaxed the perfect cell and six of the defect's structures in HSE06, on the same lattice. The perfect cell's atoms hardly moved. The valence-band top is the perfect cell's highest level, moved by r²SCAN's step from its k-point to the true top, and the gap of 2.2 eV is HSE06's by our DFT code.", "With r²SCAN, VASP also relaxed the states that are stable or nearly so in a larger supercell, of 144 atoms whose images lie 12.7 Å apart, and corrected them likewise. That changed their energies by −0.01 eV at +1 and +0.06 eV at 0. HSE06 wasn't run in that cell, and its energies at those charges are given the same changes.", "As the Fermi level rises through the gap, the defect's charge goes from +1 to 0. (+1/0) is shallow: no deeper state of its electron was found, and a hydrogen-like model with a calculated band mass of 0.29 free-electron masses binds it by roughly 0.042 eV. No negative state was found to be stable in the gap (but no starting structure put a second electron into the first one's distortion).", "Counting from the valence-band top, the study from r²SCAN's energies, in the same gap, has (+1/0) at 2.02 eV. That study's energy at a charge of 0 isn't plain r²SCAN's, whose self-interaction tends to spread a carrier. The trapped electron's energy is taken from its orbital, as calculated in the same structure without that carrier.", "At a charge of +1, it has 4 C at 2.02 Å, where Si had 4 C at 1.89 Å.", "The defect's own relaxation in HSE06 gained 0.00 eV at +1, 0.02 eV at 0 and 0.01 eV at −1.", "These further numbers aren't settled. States at a charge of −2 and −3 aren't counted, since a carrier is held only weakly or loosely, and a distortion that wasn't calculated might trap it. If they are counted, then by HSE06's own states, at +1, 0, −1, −2 and −3, the uncounted state at a charge of −3 misses being stable by 3.04 eV, and the uncounted state at a charge of −2 misses being stable by 1.59 eV. The energy of so spread an electron depends on the cell. At its one k-point, the perfect crystal's lowest empty level lies 0.76 eV above the conduction-band bottom, and the electron gains up to 0.18 eV by exchange with itself.", "The functionals r²SCAN, HSE06 and DD-RSH-CAM agree that this defect can turn positive (a donor level), and that it is stable at a charge of +1 and 0. A level counts here however deep it is, and needn't dope the crystal. Further charges may be stable in each. The one level that can be compared is (+1/0): r²SCAN, HSE06 and DD-RSH-CAM put it 91%, 98% and 95% of the way up their gaps, and differ by 7% of the gap. In HSE06 it is taken as shallow, with a hydrogen-like model's depth. These results aren't independent: each hybrid starts from r²SCAN's structures and spins and tries no other charge, and r²SCAN takes HSE06's band edges.", "Across a series of dopants on Si's site in this crystal, r²SCAN, HSE06 and DD-RSH-CAM mostly agree on the trend of the levels that all three give as values. Among 16 dopants, 63 pairs of those levels have the same charges and lie at least 5% of the gap apart in some functional, and all three put 58 of these pairs in the same order. That leaves out any level that one of them doesn't settle, on which they may agree less. On whether a dopant can turn positive, negative, both or neither anywhere in the gap, they agree for 14 of the 20 whose stable charges all three give."]}, "run_times": {"this_property": ["Our DFT code, r²SCAN single point (2 atoms, 432 k-points): 3 s on 4 vCPUs (AMD EPYC).", "Our DFT code, HSE06 single point with band energies (2 atoms, 432 k-points, bands at 1 k-point): 4 s on 16 vCPUs (AMD EPYC).", "Our DFT code, r²SCAN single point with band energies (2 atoms, 10×10×10 k-mesh, bands at 4 k-points): 3 s on 4 vCPUs (AMD EPYC).", "Our DFT code, r²SCAN DFPT Γ-point phonons, permittivity and Born charges with their ground state (2 atoms, 432 k-points, further k-points of its own for the field's response): 5 s on 4 vCPUs (AMD EPYC).", "pydefect, finite-size charge corrections, 34 runs: 2 to 4 s each on 4 vCPUs (AMD EPYC), summing to 81 s.", "Its runs, timed or not, include those on the perfect crystal, and the semilocal search for the defect's structures."]}}